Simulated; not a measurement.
{"formula": "MgTa5C6", "space_group": "C2/m", "property": "orbital make-up of the electronic states", "method": {"name": "r²SCAN, with Löwdin's projections of the states", "program": "our DFT code", "known_error": "In our tests on 61 crystals, our DFT code and VASP agreed within 0.05 eV on a centre and 1 point on a share nine times in ten, but another choice of orbitals often changes a share by 10 to 60% of itself, and typically moves a centre by 0.1 eV, or by 0.3 for an early metal's d and 0.7 for a metal's p."}, "notes": ["Our DFT code projects the states on free atoms' orbitals, made orthogonal by Löwdin's method, and our own script averages over energy, so counts and shares are approximate.", "A shell's centre is the mean energy of the middle 80% of its filled states, over all its element's atoms, and its marks are the means around their 10% and 90% points. Its count includes its share of the bonds, so a formally empty shell has one too.", "Energies are from the Fermi level, and states are counted down to −17 eV. A shell may have gaps between its marks, so its centre is a mean and needn't be a level. Weight in a distant band can pull a mark far out, and the centre too.", "Densities of states are of both spins, and are converged to about 5%, except beside narrow peaks and in dips. Those at the Fermi level are averaged over about 0.1 eV, so beside a steep edge they take in its tail.", "The rest of the states lies in shells that aren't named, such as most elements' outer s, or in no orbital, as between the atoms. Most metals' empty p shells aren't projected on, so their neighbours' counts and shares take in part of that weight.", "These states are calculated without spin–orbit coupling, which would split Ta 5d."], "structure": {"cell": {"a": 5.462, "b": 9.455, "c": 5.463, "beta": 109.48}, "sites": [["Mg", "2a", 0, 0, 0], ["Ta", "2d", 0, 0.5, 0.5], ["Ta", "4g", 0, 0.3336, 0], ["Ta", "4h", 0, 0.1622, 0.5], ["C", "4i", 0.2526, 0, 0.7498], ["C", "8j", 0.2466, 0.3317, 0.7457]], "relaxed_in": "r²SCAN", "starting_structure": "a calculated one from the Alexandria database"}, "values": {"filled_shells": {"Ta 5d": {"electrons_per_atom": 3.7, "centre_eV": null, "lower_mark_eV": null, "upper_mark_eV": -1.5}, "C 2p": {"electrons_per_atom": 3.5, "centre_eV": -4.24, "lower_mark_eV": -6.6, "upper_mark_eV": -1.7}}, "states_at_the_fermi_level_per_eV_per_atom": 0.22, "mean_states_per_eV_per_atom_in_ranges_from_the_fermi_level": {"−1.5 to 0 eV": 0.19, "−0.3 to 0 eV": 0.24, "0 to 0.3 eV": 0.24, "0 to 1.5 eV": 0.27}, "shares_at_the_fermi_level_percent": {"Ta 5d": 64, "C 2p": 31, "the rest": 5}, "states_at_the_fermi_level_per_eV_per_atom_of_its_element": {"Ta 5d": 0.35, "C 2p": 0.14}}, "ground_state": {"method": "r²SCAN", "program": "our DFT code", "energy_above_hull_meV_per_atom": 0, "magnetic_order": "none"}, "notes_on_the_results": {"notes": ["Part of Ta 5d lies far down, among the s bands, which pull its lower mark down to −11.0 eV, and can pull its centre too, which comes out at −4.94 eV, so neither is given as a value.", "Within 1.5 eV of the Fermi level the density of states, per eV and atom and averaged over about 0.1 eV, is highest (0.38) at +1.40 eV. Within 1.5 eV of the Fermi level it is lowest (0.15) at −1.25 eV."]}, "run_times": {"this_property": ["Our DFT code, r²SCAN single point with density of states (12 atoms, 448 k-points, 2,925-point k-mesh for the density of states): 36 s on 16 vCPUs (AMD EPYC)."]}}